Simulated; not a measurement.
{"film": "amorphous In–Zn oxide (In:Zn = 1:3)", "defect": "one added H", "series": "Added H atoms in amorphous In–Zn oxide (In:Zn = 1:3), from site to site", "method": "Plane-wave PAW DFT in our DFT code, at the one k-point (¼, ¼, ¼) and at the film's own fixed lattice. r²SCAN found the structures, with the middle of a smooth cutoff at 330 eV in the searches and then at 540 eV. HSE06, DD-PBE0 and HISS are single points at those structures, at 510 eV. DD-PBE0 has 1/ε∞ = 0.252 of exact exchange, by the film's calculated ε∞, and HISS is a double range-separated hybrid. An even number of electrons was relaxed without spin, and then tested for a lower magnetic state in r²SCAN, but in the hybrids only at saddles with a narrow gap. \"HSE06, relaxed\" is no single point, but has each structure converged again in HSE06. At each charge DFT relaxed starting structures about the site, and for a full shell that stayed there a learned potential proposed more. The lowest form at the site was taken, which needn't be the lowest in the cell. Where hops were searched, it then settled, step by step, into any lower minimum that it reaches with its electrons kept, either over less than 0.2 eV or, if that minimum is no hop away, by a way no higher than its lowest hop. Values are for the settled form unless they say otherwise. H was searched throughout one sphere, of radius 3.5 Å about an O, so its forms lie at different places. At +1 it's a hydroxyl. At −1 it was searched as H⁻ on metal, and separately as a hydroxyl beside two electrons that metals trap within 4.2 Å of the H, and a level takes the lower of those in each method unless it says otherwise. That second search mostly began by drawing two metals together as the O between them made way. It had no learned potential, hops or settling, so how fast its form arises is unknown, and charge 0 wasn't started from it. A hop moves an O or H by over 1.5 Å to another site, or changes what an H is bonded to. It keeps any trapped electrons at every minimum and saddle on its way, and in r²SCAN has a barrier back of at least 0.15 eV. Its barrier is r²SCAN's highest saddle over the start, with no zero-point energy or correction for images. Where it has several, those within 0.1 eV of that one were tested too, and some lower ones, as where its prefactor is large. Its rate adds the waiting time over any of them that lengthens the wait by a quarter or more in some method. An untested one may still be the slowest. A rate is along that one way, and counts no time in any minimum but the start. A hop's end may fall further. A single hop may be undone, so these aren't the activation energies of diffusion. Climbing-image nudged elastic bands (NEBs) ran towards the likeliest neighbouring minima. A saddle was sought at each hump, and any that converged was relaxed down both sides, until saddles, or NEBs with no hump, joined the two ends, or a few rounds had run. The lowest hops found are given, with each sort of end in turn. Rates are from harmonic transition-state theory with quantum modes and no thermal expansion, times Skodje and Truhlar's tunnelling factor for a parabolic barrier. A prefactor is one saddle's rate divided by exp(−barrier/kT), so it includes the zero-point energy, which the barrier leaves out. Every method's rate has r²SCAN's prefactor, in which any other mode within 15 cm⁻¹ of zero counts as 15. The modes are the whole cell's, at the lower cutoff. Structures and charges are r²SCAN's. In, Ga and Zn count as bonded to O within 2.65, 2.35 and 2.5 Å, and to H within 2.45, 2.2 and 2.25. A bond to O is broken or made if it passes that by 0.15 Å on both sides. Coordinates are in Å from the O, the vacant site, the H or the middle of two H.", "film's_making": "The film is modelled by 7 cubic, periodic and stoichiometric cells of 153 atoms, with no surface and no hydrogen of their own. A learned potential cooled each from a melt, at 30 K/ps from 1,900 to 700 K, at no pressure. Most compositions were cooled more slowly, but those like this one then tend to crystallise. 3 more of this film's cells were dropped for beginning to crystallise. r²SCAN relaxed the cells to zero pressure, though a cube keeps a shear stress of about 1 GPa, and aged them: it put a vacancy (neutral, and +2) or a proton at each O, or a hydride beside each metal atom, relaxed, undid that and relaxed again, and kept any form that was over 0.04 eV lower with no O–O or metal–metal bond. A wider search can still find lower ones. A sputtered or ALD film isn't made so, and its structure may differ.", "known_errors": "At 34 sites r²SCAN's search was repeated with twice the effort and another seed. Of their 50 lowest barriers, 37 stayed within 0.05 eV. The rest moved by a median of 24%, and three several-fold, mostly as the defect began in another form. At the full cutoff and with opposite finite differences, 12 hops' r²SCAN prefactors moved by 0.08 of a decade (root mean square; 20%), but the harmonic approximation itself wasn't tested. Converged again in cells eight times as large, in r²SCAN at the lower cutoff, 61 barriers moved by 0.10 eV (root mean square; 12% of their mean), and most where the defect rearranges the film widely. Nine more had saddles whose filled level lay over r²SCAN's conduction edge or within 0.3 eV of it, and at least four of those ionised. Even with their electrons kept at the defect, the nine fell by 25% on average (17% in HSE06 at those structures), and two by over 75%. At the same structures, 31 r²SCAN barriers differed in VASP by 0.05 eV (root mean square; 6%). Against the RPA at the same structures, 36 barriers of defects with H were on average 12% lower in r²SCAN, and 7 to 8% in HSE06 and DD-PBE0, while HISS's scattered by 12%. For 24 of bare vacancies, the root mean square difference was 5% in HSE06 and DD-PBE0, 10% in r²SCAN and 14% in HISS. ", "lab_check": "We found no measurement of single hops in a film, or of H⁻'s, so only H⁺'s long-range diffusion was tested. For H⁺ in crystalline In₂O₃, HSE06's diffusivity at 450 °C was 6 times the measured one, within our bar of 30 times, but its activation energy was 44% (0.21 eV) too high, which misses our bar of 25%. In amorphous InGaZnO₄, HSE06's diffusivity (a geometric mean of eight cells) was off from four measured ones by a factor of 12 (from the logarithms' root mean square), within the bar of 30, being about 12 times too low at 100 °C and 19 times too high at 400. Its activation energy was 54% (0.44 eV) over the slope through those four, which misses the bar of 25%, and the other methods' were 46 to 68% over. The search was widened after the first comparison, in which HSE06 had a factor of 14 and 61%. The four are from one study, by way of a later paper's figure, of films rich in H whose ratio we took to be 1:1:1, and don't lie on one line: deuterium's slope up to 200 °C is 0.89 eV, and H's from 300 °C is 1.29. In crystalline ZnO, where we set no bar as measured slopes disagree, HSE06's diffusivity at 300 °C was about 85 times two measured ones, which traps may lower. Models of films' anneals and transistors' drift that were built on like calculations have missed their tests against measurements.", "cell": {"atoms": "In18 Zn54 O81", "side_Å": 12.46, "film's_density_g/cm³": 6.03}, "site": "cell 6, site 146, an O that was chosen at random, apart from its cell's others", "charges": [{"charge": "+1", "start": {"hydrogen_is": "a hydroxyl", "hydrogen": [{"nearest_O_Å": 0.979, "next_O_Å": 1.96, "between_those_O_Å": 2.92, "nearest_O's_metals": "Zn at 2.06 Å (4 O), Zn at 2.07 Å (4 O), In at 2.18 Å (6 O)", "Bader_charge_e": 0.58}]}, "search": "18 relaxations at neighbouring places, 30 NEBs and 30 saddles", "hops": [{"hop": "the proton moves to another O", "saddles_on_the_way": 1, "H_moves_Å": [1.18], "film's_change": {"furthest_move": "Zn by 0.85 Å", "move_over_0.5_Å": "1 Zn and 2 O", "bonds_broken": "2 Zn–O", "bonds_made": "1 Zn–O"}, "saddle": {"its_unstable_mode_moves_most": "H", "hydrogen": [{"nearest_O_Å": 1.166, "next_O_Å": 1.28, "between_those_O_Å": 2.37, "nearest_O's_metals": "Zn at 1.96 Å (4 O), In at 2.11 Å (6 O), Zn at 2.13 Å (4 O)", "Bader_charge_e": 0.61}], "atoms_within_3.5_Å_of_the_moving_H_xyz": "H 0.00 0.00 0.00; O -0.64 -0.68 0.70; O 0.84 0.19 -0.94; Zn 0.11 -1.64 -1.05; In 0.01 0.07 2.56; Zn 0.24 1.75 -1.88; Zn 2.53 0.56 -0.14; O -1.56 1.79 -1.18; O 2.07 0.50 1.83; Zn -2.45 0.07 -1.66; O -0.66 2.07 2.08; O -1.32 -1.34 -2.35; Zn -2.42 -1.12 1.41; Zn -2.03 2.25 0.68; O 1.05 -3.20 -0.46", "imaginary_wavenumber_cm⁻¹": 765}, "end": {"hydrogen_is": "a hydroxyl", "hydrogen": [{"nearest_O_Å": 0.983, "next_O_Å": 1.82, "between_those_O_Å": 2.6, "nearest_O's_metals": "Zn at 1.95 Å (4 O), Zn at 1.97 Å (4 O), Zn at 2.08 Å (4 O)", "Bader_charge_e": 0.6}]}, "end_over_the_start_eV": {"r²SCAN": 0.14, "HSE06": 0.1, "DD-PBE0": 0.1, "HISS": 0.05, "HSE06, relaxed": 0.1}, "barrier_eV": {"r²SCAN": 0.42, "HSE06": 0.4, "DD-PBE0": 0.4, "HISS": 0.4, "HSE06, relaxed": 0.39}, "barrier's_range_across_methods": {"eV": 0.03, "percent_of_their_mean": 7}, "zero-point_change_eV": -0.11, "rates": {"100 °C": {"prefactor_THz": 200.0, "log10_of_the_rate_per_second": {"r²SCAN": 8.6, "HSE06": 9.0, "DD-PBE0": 8.9, "HISS": 8.9, "HSE06, relaxed": 9.0}, "range_in_decades": 0.4, "H's_rate_over_D's": 4.2}, "250 °C": {"prefactor_THz": 68.0, "log10_of_the_rate_per_second": {"r²SCAN": 9.8, "HSE06": 10.0, "DD-PBE0": 10.0, "HISS": 10.0, "HSE06, relaxed": 10.0}, "range_in_decades": 0.3, "H's_rate_over_D's": 2.8}, "400 °C": {"prefactor_THz": 39.0, "log10_of_the_rate_per_second": {"r²SCAN": 10.4, "HSE06": 10.6, "DD-PBE0": 10.6, "HISS": 10.6, "HSE06, relaxed": 10.6}, "range_in_decades": 0.2, "H's_rate_over_D's": 2.2}}}, {"hop": "the proton moves to another O", "saddles_on_the_way": 2, "at_the_highest": "H turns on its O", "H_moves_Å": [3.19], "film's_change": {"furthest_move": "O by 0.68 Å", "move_over_0.5_Å": "1 O"}, "saddle": {"its_unstable_mode_moves_most": "H", "hydrogen": [{"nearest_O_Å": 0.971, "next_O_Å": 2.22, "between_those_O_Å": 3.01, "nearest_O's_metals": "Zn at 2.08 Å (4 O), Zn at 2.14 Å (4 O), In at 2.24 Å (6 O)", "Bader_charge_e": 0.56}], "atoms_within_3.5_Å_of_the_moving_H_xyz": "H 0.00 0.00 0.00; O -0.96 -0.12 0.04; Zn -0.31 -0.93 -1.83; O 1.56 1.12 1.12; In -0.47 0.76 2.04; O 0.82 0.62 -2.13; Zn 2.13 1.20 -0.79; O 0.55 -1.18 2.38; O 0.61 -2.50 -1.13; Zn -2.83 -0.54 0.86; O -1.07 2.71 1.48; In 0.74 -2.97 1.27; In 2.65 -0.57 1.91; Zn -0.11 2.28 -2.54; O 3.20 -0.40 -1.34", "imaginary_wavenumber_cm⁻¹": 496}, "end": {"hydrogen_is": "a hydroxyl", "hydrogen": [{"nearest_O_Å": 1.005, "next_O_Å": 1.65, "between_those_O_Å": 2.63, "nearest_O's_metals": "In at 2.16 Å (5 O), In at 2.26 Å (5 O), Zn at 2.33 Å (5 O)", "Bader_charge_e": 0.59}]}, "end_over_the_start_eV": {"r²SCAN": 0.43, "HSE06": 0.39, "DD-PBE0": 0.4, "HISS": 0.4, "HSE06, relaxed": 0.39}, "barrier_eV": {"r²SCAN": 0.73, "HSE06": 0.72, "DD-PBE0": 0.72, "HISS": 0.69, "HSE06, relaxed": 0.72}, "barrier's_range_across_methods": {"eV": 0.03, "percent_of_their_mean": 5}, "zero-point_change_eV": -0.03, "rates": {"100 °C": {"prefactor_THz": 33.0, "log10_of_the_rate_per_second": {"r²SCAN": 3.7, "HSE06": 3.8, "DD-PBE0": 3.8, "HISS": 4.1, "HSE06, relaxed": 3.7}, "range_in_decades": 0.5, "H's_rate_over_D's": 1.6}, "250 °C": {"prefactor_THz": 29.0, "log10_of_the_rate_per_second": {"r²SCAN": 6.5, "HSE06": 6.5, "DD-PBE0": 6.5, "HISS": 6.8, "HSE06, relaxed": 6.5}, "range_in_decades": 0.3, "H's_rate_over_D's": 1.5}, "400 °C": {"prefactor_THz": 28.0, "log10_of_the_rate_per_second": {"r²SCAN": 8.0, "HSE06": 8.0, "DD-PBE0": 8.0, "HISS": 8.3, "HSE06, relaxed": 8.0}, "range_in_decades": 0.3, "H's_rate_over_D's": 1.4}}}, {"hop": "the proton moves to another O", "saddles_on_the_way": 2, "H_moves_Å": [3.79], "film's_change": {"furthest_move": "In by 1.06 Å", "move_over_0.5_Å": "1 In and 1 Zn", "bonds_broken": "1 In–O and 1 Zn–O", "bonds_made": "1 In–O and 1 Zn–O"}, "saddle": {"its_unstable_mode_moves_most": "H", "hydrogen": [{"nearest_O_Å": 1.254, "next_O_Å": 1.26, "between_those_O_Å": 2.43, "nearest_O's_metals": "Zn at 1.98 Å (4 O), Zn at 2.03 Å (4 O), In at 2.20 Å (6 O)", "Bader_charge_e": 0.59}], "atoms_within_3.5_Å_of_the_moving_H_xyz": "H 0.00 0.00 0.00; O -0.69 0.95 0.43; O 0.64 -0.57 -0.92; Zn -0.26 1.16 -1.54; Zn 2.62 -0.60 -0.66; Zn -2.00 -1.96 0.31; Zn -2.57 0.94 1.06; Zn 0.07 -1.88 -2.30; O -1.00 -2.04 2.02; O 0.79 0.44 2.92; In -0.30 2.24 2.17; In 1.24 -1.52 2.50; O 2.82 -0.78 1.29; O -1.79 -2.15 -1.65; O 1.00 2.51 -1.90; O -1.72 1.02 -2.77", "imaginary_wavenumber_cm⁻¹": 1325}, "end": {"hydrogen_is": "a hydroxyl", "hydrogen": [{"nearest_O_Å": 0.969, "next_O_Å": 2.67, "between_those_O_Å": 3.06, "nearest_O's_metals": "Zn at 2.01 Å (4 O), Zn at 2.07 Å (4 O), Zn at 2.09 Å (4 O)", "Bader_charge_e": 0.56}]}, "end_over_the_start_eV": {"r²SCAN": 0.09, "HSE06": 0.07, "DD-PBE0": 0.07, "HISS": 0.04, "HSE06, relaxed": 0.07}, "barrier_eV": {"r²SCAN": 0.75, "HSE06": 0.79, "DD-PBE0": 0.8, "HISS": 0.93, "HSE06, relaxed": 0.8}, "barrier's_range_across_methods": {"eV": 0.18, "percent_of_their_mean": 22}, "zero-point_change_eV": -0.15, "other_saddles_that_slow_it": [{"over_r²SCAN's_highest_eV": {"r²SCAN": -0.03, "HSE06": -0.07, "DD-PBE0": -0.07, "HISS": -0.24}, "imaginary_wavenumber_cm⁻¹": 496, "zero-point_change_eV": -0.03, "prefactor_THz": {"100 °C": 33.0, "250 °C": 29.0, "400 °C": 28.0}}], "rates": {"100 °C": {"prefactor_THz": 4100.0, "log10_of_the_rate_per_second": {"r²SCAN": 3.7, "HSE06": 3.7, "DD-PBE0": 3.7, "HISS": 3.0, "HSE06, relaxed": 3.6}, "range_in_decades": 0.7, "H's_rate_over_D's": 1.7}, "250 °C": {"prefactor_THz": 560.0, "log10_of_the_rate_per_second": {"r²SCAN": 6.4, "HSE06": 6.4, "DD-PBE0": 6.4, "HISS": 5.7, "HSE06, relaxed": 6.4}, "range_in_decades": 0.7, "H's_rate_over_D's": 1.7}, "400 °C": {"prefactor_THz": 240.0, "log10_of_the_rate_per_second": {"r²SCAN": 7.9, "HSE06": 7.9, "DD-PBE0": 7.9, "HISS": 7.3, "HSE06, relaxed": 7.9}, "range_in_decades": 0.6, "H's_rate_over_D's": 1.6}}, "notes": ["Its rates, and H's over D's (in r²SCAN), count the other saddle given too, while the barrier and the prefactor beside them are those of r²SCAN's highest alone. A height over it is from single points at both saddles, as the search left them, with spin tested only at a narrow gap. Relaxed HSE06 takes HSE06's."]}]}, {"charge": "−1", "start": {"hydrogen_is": "H on metal", "hydrogen": [{"nearest_O_Å": 2.475, "its_metals": "Zn at 1.64 Å (3 O), Zn at 1.68 Å (3 O)", "Bader_charge_e": -0.41}]}, "search": "43 relaxations at neighbouring places, 15 NEBs and 22 saddles", "ionising": "It can give electrons to the conduction band, as it becomes a hydroxyl. In r²SCAN the lowest such way found has its top 1.43 eV over the start. That is only an upper bound, and has no rate, since the band lies well over its true edge at this k-point.", "hops": [{"hop": "H moves among the metals", "saddles_on_the_way": 1, "H_moves_Å": [2.41], "film's_change": {"furthest_move": "O by 0.94 Å", "move_over_0.5_Å": "3 O and 1 Zn", "bonds_broken": "1 In–O", "bonds_made": "2 Zn–O"}, "saddle": {"its_unstable_mode_moves_most": "H", "hydrogen": [{"nearest_O_Å": 2.306, "its_metals": "Zn at 1.57 Å (3 O), In at 2.28 Å (6 O)", "Bader_charge_e": -0.4}], "atoms_within_3.5_Å_of_the_moving_H_xyz": "H 0.00 0.00 0.00; Zn -1.41 0.49 -0.50; In 0.54 -1.59 1.54; O 0.55 0.55 2.17; Zn 0.82 2.01 0.92; O -0.98 0.04 -2.41; O -0.05 -2.79 -0.08; O -2.06 1.92 0.82; O 2.60 -1.19 0.74; Zn 0.82 -0.06 -3.04; Zn -1.23 1.65 2.58; Zn 3.03 -1.11 -1.16; O -1.69 -2.05 2.19", "imaginary_wavenumber_cm⁻¹": 176}, "end": {"hydrogen_is": "H on metal", "hydrogen": [{"nearest_O_Å": 2.569, "its_metals": "Zn at 1.60 Å (3 O), Zn at 2.12 Å (4 O), In at 2.20 Å (5 O)", "Bader_charge_e": -0.45}]}, "end_over_the_start_eV": {"r²SCAN": 0.04, "HSE06": 0.05, "DD-PBE0": 0.06, "HISS": 0.09, "HSE06, relaxed": 0.05}, "barrier_eV": {"r²SCAN": 0.3, "HSE06": 0.32, "DD-PBE0": 0.32, "HISS": 0.3, "HSE06, relaxed": 0.33}, "barrier's_range_across_methods": {"eV": 0.02, "percent_of_their_mean": 7}, "zero-point_change_eV": -0.03, "rates": {"100 °C": {"prefactor_THz": 9.0, "log10_of_the_rate_per_second": {"r²SCAN": 8.9, "HSE06": 8.6, "DD-PBE0": 8.6, "HISS": 8.9, "HSE06, relaxed": 8.5}, "range_in_decades": 0.3, "H's_rate_over_D's": 1.4}, "250 °C": {"prefactor_THz": 8.0, "log10_of_the_rate_per_second": {"r²SCAN": 10.0, "HSE06": 9.8, "DD-PBE0": 9.8, "HISS": 10.0, "HSE06, relaxed": 9.7}, "range_in_decades": 0.2, "H's_rate_over_D's": 1.2}, "400 °C": {"prefactor_THz": 7.6, "log10_of_the_rate_per_second": {"r²SCAN": 10.6, "HSE06": 10.5, "DD-PBE0": 10.5, "HISS": 10.6, "HSE06, relaxed": 10.4}, "range_in_decades": 0.2, "H's_rate_over_D's": 1.2}}}, {"hop": "H moves among the metals", "saddles_on_the_way": 2, "H_moves_Å": [2.87], "film's_change": {"furthest_move": "O by 1.22 Å", "move_over_0.5_Å": "4 O", "bonds_broken": "1 In–O and 1 Zn–O", "bonds_made": "1 In–O and 3 Zn–O"}, "saddle": {"its_unstable_mode_moves_most": "H", "hydrogen": [{"nearest_O_Å": 2.096, "its_metals": "In at 1.82 Å (5 O), In at 2.14 Å (6 O), Zn at 2.21 Å (4 O)", "Bader_charge_e": -0.42}], "atoms_within_3.5_Å_of_the_moving_H_xyz": "H 0.00 0.00 0.00; In 0.88 1.57 -0.30; O -0.59 -2.01 0.11; In -1.90 -0.43 -0.90; Zn 1.17 -1.75 -0.67; O -1.47 1.66 -0.21; O 2.30 -0.08 -0.42; Zn -1.01 -1.22 1.83; O 0.65 1.95 1.90; Zn -1.32 1.79 1.78; O -2.83 -0.93 0.95; O 0.72 1.79 -2.50; Zn 1.17 0.35 2.93; O 0.83 -1.82 -2.61; Zn 1.12 -0.02 -3.14; O -1.58 0.27 -2.98; O -1.75 0.38 2.98", "imaginary_wavenumber_cm⁻¹": 380}, "end": {"hydrogen_is": "H on metal", "hydrogen": [{"nearest_O_Å": 2.449, "its_metals": "In at 1.79 Å (5 O), Zn at 1.89 Å (4 O), In at 2.33 Å (5 O)", "Bader_charge_e": -0.44}]}, "end_over_the_start_eV": {"r²SCAN": 1.03, "HSE06": 1.05, "DD-PBE0": 1.06, "HISS": 1.14, "HSE06, relaxed": 1.05}, "barrier_eV": {"r²SCAN": 1.42, "HSE06": 1.38, "DD-PBE0": 1.39, "HISS": 1.47, "HSE06, relaxed": 1.39}, "barrier's_range_across_methods": {"eV": 0.09, "percent_of_their_mean": 6}, "zero-point_change_eV": -0.04, "rates": {"100 °C": {"prefactor_THz": 29.0, "log10_of_the_rate_per_second": {"r²SCAN": -5.7, "HSE06": -5.2, "DD-PBE0": -5.4, "HISS": -6.4, "HSE06, relaxed": -5.3}, "range_in_decades": 1.2, "H's_rate_over_D's": 1.7}, "250 °C": {"prefactor_THz": 24.0, "log10_of_the_rate_per_second": {"r²SCAN": -0.3, "HSE06": 0.1, "DD-PBE0": 0.0, "HISS": -0.8, "HSE06, relaxed": 0.0}, "range_in_decades": 0.8, "H's_rate_over_D's": 1.5}, "400 °C": {"prefactor_THz": 22.0, "log10_of_the_rate_per_second": {"r²SCAN": 2.7, "HSE06": 3.0, "DD-PBE0": 2.9, "HISS": 2.3, "HSE06, relaxed": 3.0}, "range_in_decades": 0.6, "H's_rate_over_D's": 1.4}}}]}], "note_on_the_runs": "A run of rough relaxations has up to four, with the time of all and the steps of the longest.", "run_times": ["rough r²SCAN relaxations of a search, in our DFT code, 17 runs (154 atoms): 113 to 484 s each on 8 vCPUs (AMD EPYC).", "rough r²SCAN bands, with their saddles and descents, in our DFT code, 45 runs (154 atoms): 100 to 1,566 s each on 8 vCPUs (AMD EPYC, Intel Xeon).", "r²SCAN saddle search and single point, in our DFT code, 6 runs (154 atoms): 214 to 516 s each on 8 vCPUs (AMD EPYC).", "single points in HSE06, DD-PBE0, HISS, with the search for lower states, in our DFT code, 10 runs (154 atoms): 33 to 41 s each on one H200.", "HSE06 saddle search and single point, in our DFT code, 5 runs (154 atoms): 21 to 24 s each on one H200.", "r²SCAN relaxation and single point, in our DFT code, 5 runs (154 atoms): 180 to 275 s each on 8 vCPUs (AMD EPYC).", "HSE06 relaxation and single point, in our DFT code, 5 runs (154 atoms): 17 to 18 s each on one H200.", "the whole cell's rough r²SCAN force constants, by finite differences, in our DFT code, 7 runs (154 atoms): 131 to 166 s each on one H200.", "single points in r²SCAN, HSE06, DD-PBE0, HISS, with the search for lower states, in our DFT code, 2 runs (154 atoms): 39 to 62 s each on one H100."]}